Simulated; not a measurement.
{"formula": "C8H10Mn3N8O10", "space_group": "P2_1/c", "property": "electric field gradients and quadrupole couplings", "method": {"name": "r²SCAN+rVV10", "program": "dft", "known_error": "In our tests on 74 crystals, none a known magnet or with a U, 83 quadrupole couplings lay typically 10% from the measured ones, but small ones can be far off, and in four salts with nearly degenerate d orbitals Fe's Mössbauer splittings were mostly 1.6 to 3 times too large."}, "notes": ["The gradients are for atoms at rest. Vzz is the tensor's principal value of largest size. A coupling is the size of eQVzz/h, for the isotope's tabulated quadrupole moment Q (Stone, IAEA, INDC(NDS)-0833, 2021). A site's number counts its element's sites in the structure's order.", "The gradients are those of the magnetic state, whose order, uneven filling of the orbitals or slight distortion can give a site a gradient or an asymmetry that the structure's symmetry forbids. Where it makes a site's atoms differ, the largest is given. An NQR line leaves out the hyperfine field of that order, which would split it.", "Our tests had no ²H, and no ¹⁴N in a molecule. Where water or a CH₃, NH₃ or NH₄ group turns, a measured coupling is an average, and can be far smaller.", "The remaining notes are on the crystal's structure and ground state.", "Without a U, the gap in r²SCAN+rVV10 of a compound with moments on an open d shell can be several times too narrow.", "r²SCAN+rVV10 can choose the wrong magnetic order, or give one to a crystal that really has none."], "caution": "Some of these results are doubtful; see the notes after them.", "structure": {"cell": {"a": 11.999, "b": 9.378, "c": 6.931, "beta": 97.44}, "sites": [["Mn", "2a", 0, 0, 0], ["Mn", "4e", 0.3829, 0.0068, 0.6257], ["C", "4e", 0.222, 0.0472, 0.2427], ["C", "4e", 0.2313, 0.6027, 0.6786], ["C", "4e", 0.3083, 0.7138, 0.7194], ["C", "4e", 0.4214, 0.7292, 0.8272], ["O", "4e", 0.1384, 0.1172, 0.1679], ["O", "4e", 0.2956, 0.0975, 0.3737], ["O", "4e", 0.3548, 0.1286, 0.8725], ["O", "4e", 0.4679, 0.6214, 0.9143], ["O", "4e", 0.4671, 0.6494, 0.3302], ["N", "4e", 0.0573, 0.0773, 0.7249], ["N", "4e", 0.1407, 0.6601, 0.5705], ["N", "4e", 0.1582, 0.7021, 0.0475], ["N", "4e", 0.2593, 0.6679, 0.1361], ["H", "4e", -0.0102, 0.1062, 0.6275], ["H", "4e", 0.1004, 0.0019, 0.6597], ["H", "4e", 0.1065, 0.1662, 0.7432], ["H", "4e", 0.3254, 0.2272, 0.8648], ["H", "4e", 0.4157, 0.1299, 0.9821]], "relaxed_in": "r²SCAN+rVV10", "starting_structure": "a measured one from the Crystallography Open Database"}, "values": {"sites": {"Mn1": {"Vzz_1e21_V_per_m2": 5.39, "asymmetry": 0.61, "Vzz_axis": "at 48° to its shortest bond (to O)", "isotope": "55Mn", "quadrupole_coupling_size_MHz": 43.0, "highest_NQR_line_MHz": 12.1}, "Mn2": {"Vzz_1e21_V_per_m2": 2.96, "asymmetry": 0.5, "Vzz_axis": "at 62° to its shortest bond (to O)", "isotope": "55Mn", "quadrupole_coupling_size_MHz": 23.6, "highest_NQR_line_MHz": 6.79}, "C1": {"Vzz_1e21_V_per_m2": 3.37, "asymmetry": 0.27}, "C2": {"Vzz_1e21_V_per_m2": -1.26, "asymmetry": 0.71}, "C3": {"Vzz_1e21_V_per_m2": -1.2, "asymmetry": 0.51}, "C4": {"Vzz_1e21_V_per_m2": 3.38, "asymmetry": 0.37}, "O1": {"Vzz_1e21_V_per_m2": -12.3, "asymmetry": 0.58, "isotope": "17O", "quadrupole_coupling_size_MHz": 7.6, "highest_NQR_line_MHz": 2.16}, "O2": {"Vzz_1e21_V_per_m2": -12.3, "asymmetry": 0.81, "isotope": "17O", "quadrupole_coupling_size_MHz": 7.63, "highest_NQR_line_MHz": 2.08}, "O3": {"Vzz_1e21_V_per_m2": -13.2, "asymmetry": 0.68, "isotope": "17O", "quadrupole_coupling_size_MHz": 8.15, "highest_NQR_line_MHz": 2.27}, "O4": {"Vzz_1e21_V_per_m2": -13.7, "asymmetry": 0.6, "isotope": "17O", "quadrupole_coupling_size_MHz": 8.48, "highest_NQR_line_MHz": 2.4}, "O5": {"Vzz_1e21_V_per_m2": -11.0, "asymmetry": 0.78, "isotope": "17O", "quadrupole_coupling_size_MHz": 6.83, "highest_NQR_line_MHz": 1.87}, "N1": {"Vzz_1e21_V_per_m2": -6.01, "asymmetry": 0.06, "isotope": "14N", "quadrupole_coupling_size_MHz": 2.97, "highest_NQR_line_MHz": 2.27}, "N2": {"Vzz_1e21_V_per_m2": -7.72, "asymmetry": 0.38, "isotope": "14N", "quadrupole_coupling_size_MHz": 3.82, "highest_NQR_line_MHz": 3.23}, "N3": {"Vzz_1e21_V_per_m2": -8.42, "asymmetry": 0.68, "isotope": "14N", "quadrupole_coupling_size_MHz": 4.16, "highest_NQR_line_MHz": 3.83}, "N4": {"Vzz_1e21_V_per_m2": -7.07, "asymmetry": 0.5, "isotope": "14N", "quadrupole_coupling_size_MHz": 3.5, "highest_NQR_line_MHz": 3.06}, "H1": {"Vzz_1e21_V_per_m2": 3.34, "asymmetry": 0.1, "isotope": "2H", "quadrupole_coupling_size_MHz": 0.231, "highest_NQR_line_MHz": 0.179}, "H2": {"Vzz_1e21_V_per_m2": 3.55, "asymmetry": 0.09, "isotope": "2H", "quadrupole_coupling_size_MHz": 0.246, "highest_NQR_line_MHz": 0.19}, "H3": {"Vzz_1e21_V_per_m2": 3.39, "asymmetry": 0.1, "isotope": "2H", "quadrupole_coupling_size_MHz": 0.234, "highest_NQR_line_MHz": 0.181}, "H4": {"Vzz_1e21_V_per_m2": 3.08, "asymmetry": 0.16, "isotope": "2H", "quadrupole_coupling_size_MHz": 0.213, "highest_NQR_line_MHz": 0.168}, "H5": {"Vzz_1e21_V_per_m2": 3.32, "asymmetry": 0.13, "isotope": "2H", "quadrupole_coupling_size_MHz": 0.229, "highest_NQR_line_MHz": 0.179}}}, "ground_state": {"method": "r²SCAN+rVV10", "program": "dft", "energy_above_hull_meV_per_atom": 143, "magnetic_order": "antiferromagnetic", "kind_of_order_is_decided_in_this_method": false}, "notes_on_the_results": {"notes": ["By Löwdin's projections, Mn1's d orbitals hold 5.22 electrons, and dxy + dx²−y² − (dxz + dyz)/2 − dz² is +0.04, with z along the axis of Vzz; Mn2's d orbitals hold 5.21 electrons, and dxy + dx²−y² − (dxz + dyz)/2 − dz² is +0.02, with z along the axis of Vzz. These counts move charge from anions to cations, so they compare only between sites with like neighbours, and to about 0.03 electron. A positive imbalance makes Vzz more positive, but uneven p orbitals, which aren't counted, often outweigh it.", "Where the asymmetry is near 1, Vzz's sign and axis say little.", "The remaining notes are on the crystal's structure and ground state.", "Its volume ends 8% smaller than in the measured structure from which it began.", "The magnetic order is undecided, since the lowest states are too close to rank with confidence.", "The gap depends on the order: in r²SCAN+rVV10 and on the same k-points, another state, with a net moment of 5.0 μB per formula unit, has a gap that is 0.06 eV narrower."]}, "run_times": {"this_property": ["r²SCAN+rVV10 single point with electric field gradients (78 atoms, 60 k-points, spin-polarised): 2.1 min on 16 vCPUs (AMD EPYC).", "r²SCAN+rVV10 single point (78 atoms, 60 k-points, spin-polarised): 3.4 min on 16 vCPUs (AMD EPYC).", "Together these used 87 vCPU-minutes."]}}